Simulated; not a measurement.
{"film": "amorphous WO₃", "guest": "Ta", "charge": "+5", "method": "Plane-wave PAW DFT in our DFT code, at Γ, in fixed periodic cells with one added atom of the guest. Many starts were proposed by a learned potential, and r²SCAN found every structure here, with a cutoff of 330 eV, coarse grids and a held total spin. Energies are single points at those structures, with a free spin and the program's search for lower electronic states, in r²SCAN, r²SCAN+rVV10 and PBEsol at 570 eV, and in HSE06 and DD-PBE0 at 510 eV. (The cutoffs are smooth, and the program's warnings quote their upper ends, 10% higher.) Another method may prefer another site, spin or path than r²SCAN's. DD-PBE0 is PBE0 with 1/ε∞ of exact exchange, here 0.29. A full shell with a wide gap was tested for a magnetic state only in r²SCAN. There is no spin–orbit coupling, and no thermal or zero-point term. A cell's highest filled and lowest empty Kohn–Sham levels are given where they lie at the guest, shifted for its images, which can put them outside the gap.", "cells": "The film is modelled by 6 periodic cells, with no surface, which were chosen from 7 for a low energy and a wide gap. First the learned potential PET-MAD-S 1.6 quenched them from the melt at a median rate of about 70 K/ps, with springs to keep hot anions from pairing. r²SCAN, in an earlier build of our DFT code, then aged each by keeping whichever of over 100 local disturbances lowered it, and r²SCAN+rVV10 relaxed it to zero stress. The cells that are wide enough to use are open ones, with large voids and many terminal O. This record uses 2 of them.", "check_against_measurements": "This film and charge haven't been checked. In the method's main check, which it missed, singly charged ions' barriers in SiO₂ and As₂Se₃ were about a quarter too low. Six looser comparisons were from 56% too low to 31% too high, and four disputed or doubtful measurements were missed by factors of 2 to 9.", "known_errors": "Cells' barriers scatter by a median 21% of their mean. A missed chain leaves a barrier too high, and a missed site too low. Searched twice as hard from another seed, 11 barriers under 2.8 eV moved by a mean of 7% (37% at worst). Higher ones are usually too high: 11 moved by a mean of 12% (39% at worst), mostly downwards. The RPA, at r²SCAN's structures, differed from 113 full shells' barriers by a mean of 4%, and VASP's r²SCAN from 14 barriers by 1%. In cells four times as large, 9 barriers at charge +1 moved by a mean of 1.4%, and 3 other saddles weren't found again. Real films have rarer and deeper traps, and other defects, than a few small cells do.", "film_alone": {"atoms_in_a_cell": {"O": 81, "W": 27}, "density_g_per_cm3": 5.0, "gap_at_Γ_eV": {"r²SCAN": 2.71, "r²SCAN+rVV10": 2.71, "PBEsol": 2.35, "HSE06": 3.7, "DD-PBE0": 4.81}}, "definitions": "A cell's barrier is the highest top on the lowest chain of hops found that takes the guest from its lowest site to a site at least 10 Å away, and counts from the lowest site. The search, in r²SCAN, pulled the guest from the low sites in many directions, ran elastic bands between some of them, converged the saddles that mattered, and relaxed to both sides of each. The other methods were run only at the first site and r²SCAN's one or two highest tops, so they can miss their own highest. It's that atom's own barrier, with no field and no other defect. The charge is the whole cell's, and the barrier has no correction for its images. The film's strain energy is that of its atoms as they stand, with the guest taken away, over the untouched film. Its lasting change compares the last site with the first, each emptied and relaxed. Two of the film's atoms count as bonded up to 0.33 Å over their covalent radii's sum, unless both are Si, Ge, B or P and they share two or more N, O or C neighbours. A bond is listed as broken or made only if their distance also changes by over 0.5 Å, and a metal's contacts with metals, Si or Ge aren't listed.", "this_charge's_mean_energy_over_the_stablest_at_mid-gap_eV": {"r²SCAN": 0.0, "HSE06": 0.0}, "methods_spread_percent_of_r²SCAN's": 4, "methods_agree_on_the_cells'_order": true, "by_cell": {"cell 1": {"search": "503 pulls and 17 bands met 458 sites and 20 converged saddles, in 35,964 force calls, of which the last 906 gained little or nothing.", "r²SCAN": {"lowest_site": {"film's_bonds_changed": {"broken": {"W–O": 30}, "made": {"W–O": 26}}, "neighbours_Å": "O 1.79, O 1.90, O 1.94, O 1.98, O 2.21", "guest's_Bader_charge_e": 2.97, "cell's_moment_μB": 0, "film's_strain_energy_eV": 7.81, "atoms_within_3.6_Å_of_the_guest_xyz": "O 0.86 0.16 1.56; O 0.20 -1.88 -0.23; O 1.61 0.79 -0.74; O -1.78 0.69 0.53; O -0.90 -0.13 -2.01; W 2.90 0.88 0.64; O -0.20 -2.51 2.21; W 0.89 -3.35 0.69; O 2.05 2.62 1.30"}, "highest_top": {"distance_from_the_lowest_site_Å": 2.1, "film's_bonds_changed_since_then": {"broken": {"W–O": 2}, "made": {"W–O": 1}}, "neighbours_Å": "O 1.70, O 2.03, O 2.05, O 2.06, O 2.09, O 2.76", "guest's_Bader_charge_e": 2.85, "cell's_moment_μB": 0, "film's_strain_energy_eV": 9.49, "atoms_within_3.6_Å_of_the_guest_xyz": "O 1.03 1.17 -0.68; O -1.20 1.62 0.22; O 1.00 -1.34 -1.18; O 1.15 -1.14 1.28; O -1.66 -0.88 -0.90; O -0.81 -0.17 2.63; O -0.12 0.47 -3.01; W 2.40 -2.17 -0.41; W 0.53 -1.30 3.03; O 3.26 1.31 0.21; W -2.86 2.12 -0.28"}, "hops": [{"top_eV": 2.84, "top_is": "the highest point of a pull or a band, as no saddle converged", "neighbours_at_the_top_Å": "O 1.77, O 1.98, O 2.05, O 2.08, O 2.18, O 2.19", "next_site_eV": 0.3, "neighbours_there_Å": "O 1.70, O 1.95, O 2.01, O 2.06, O 2.06", "guest_moves_Å": 0.5, "film's_largest_move_Å": 2.9, "lesser_sites_passed": 5}, {"top_is": "the highest point of a pull or a band, as no saddle converged", "neighbours_at_the_top_Å": "O 1.70, O 2.03, O 2.05, O 2.06, O 2.09, O 2.76", "next_site_eV": 1.11, "neighbours_there_Å": "O 1.76, O 1.92, O 1.99, O 2.04, O 2.11", "guest_moves_Å": 2.4, "film's_largest_move_Å": 4.2}, {"top_eV": 3.4, "top_is": "the highest point of a pull or a band, as no saddle converged", "neighbours_at_the_top_Å": "O 1.71, O 2.03, O 2.03, O 2.05, O 2.08", "next_site_eV": 0.66, "neighbours_there_Å": "O 1.75, O 1.94, O 1.95, O 2.04, O 2.17", "guest_moves_Å": 3.3, "film's_largest_move_Å": 3.4, "lesser_sites_passed": 1}, {"top_eV": 3.45, "neighbours_at_the_top_Å": "O 1.81, O 1.85, O 1.98, O 2.08, O 2.13, O 2.74", "next_site_eV": 1.6, "neighbours_there_Å": "O 1.91, O 1.95, O 1.96, O 1.97, O 2.03, O 2.19", "guest_moves_Å": 3.5, "film's_largest_move_Å": 1.8, "lesser_sites_passed": 7}, {"top_eV": 3.31, "top_is": "the highest point of a pull or a band, as no saddle converged", "neighbours_at_the_top_Å": "O 1.90, O 1.93, O 1.97, O 1.99, O 2.00, O 2.17", "next_site_eV": 0.75, "neighbours_there_Å": "O 1.81, O 1.89, O 1.93, O 2.01, O 2.01", "guest_moves_Å": 0.4, "film's_largest_move_Å": 2.9}, {"top_eV": 3.22, "top_is": "the highest point of a pull or a band, as no saddle converged", "neighbours_at_the_top_Å": "O 1.79, O 1.89, O 1.98, O 2.02, O 2.43, O 2.58", "next_site_eV": 0.71, "neighbours_there_Å": "O 1.84, O 1.92, O 1.93, O 1.99, O 2.00", "guest_moves_Å": 3.3, "film's_largest_move_Å": 5.5, "lesser_sites_passed": 6}], "film's_bonds_changed_at_the_end": {"broken": {"W–O": 14}, "made": {"W–O": 13}}, "lasting_change_in_the_film_eV": 0.54}}, "cell 2": {"search": "428 pulls and 4 bands met 367 sites and 21 converged saddles, in 28,263 force calls, of which the last 3,898 gained little or nothing. It had gone on from a lower site that was found after it first ended.", "r²SCAN": {"lowest_site": {"film's_bonds_changed": {"broken": {"W–O": 10}, "made": {"W–O": 9}}, "neighbours_Å": "O 1.80, O 1.93, O 1.94, O 1.97, O 2.07, O 2.85", "guest's_Bader_charge_e": 3.03, "cell's_moment_μB": 0, "film's_strain_energy_eV": 7.71, "atoms_within_3.6_Å_of_the_guest_xyz": "O 1.74 0.06 0.45; O 0.14 -1.48 -1.22; O -0.06 0.97 -1.68; O -1.02 -1.30 1.07; O -0.39 1.92 0.65; O 0.62 0.40 2.76; W 2.68 0.61 2.14; O 1.99 2.36 1.69; W 0.57 3.40 1.00"}, "highest_top": {"distance_from_the_lowest_site_Å": 6.5, "film's_bonds_changed_since_then": {"broken": {"W–O": 3}, "made": {"W–O": 1}}, "neighbours_Å": "O 1.91, O 1.92, O 1.94, O 1.96, O 2.10, O 2.61", "guest's_Bader_charge_e": 3.04, "cell's_moment_μB": 0, "film's_strain_energy_eV": 10.15, "atoms_within_3.6_Å_of_the_guest_xyz": "O -1.62 -0.77 0.67; O -0.29 -0.25 -1.88; O 1.29 -1.44 0.13; O 1.01 1.50 -0.76; O -0.85 1.70 0.89; O 0.49 -0.81 2.43; W 0.40 1.85 -2.49; W 1.57 -2.26 1.77; O -1.36 2.17 -2.06; O -3.30 1.11 0.22; O -2.70 -1.16 -1.97"}, "hops": [{"top_eV": 2.12, "neighbours_at_the_top_Å": "O 1.87, O 1.90, O 1.94, O 2.00, O 2.02, O 2.62", "next_site_eV": 1.45, "neighbours_there_Å": "O 1.90, O 1.94, O 1.99, O 2.00, O 2.03, O 2.13", "guest_moves_Å": 2.2, "film's_largest_move_Å": 2.3, "lesser_sites_passed": 2}, {"top_eV": 1.83, "neighbours_at_the_top_Å": "O 1.83, O 1.89, O 1.92, O 2.01, O 2.08, O 2.88", "next_site_eV": 1.08, "neighbours_there_Å": "O 1.80, O 1.90, O 1.93, O 2.02, O 2.03", "guest_moves_Å": 0.9, "film's_largest_move_Å": 2.2, "lesser_sites_passed": 3}, {"top_eV": 2.38, "neighbours_at_the_top_Å": "O 1.79, O 1.85, O 1.93, O 1.94, O 2.75", "next_site_eV": 1.69, "neighbours_there_Å": "O 1.82, O 1.88, O 1.97, O 1.98, O 2.08", "guest_moves_Å": 3.3, "film's_largest_move_Å": 3.0, "lesser_sites_passed": 4}, {"neighbours_at_the_top_Å": "O 1.91, O 1.92, O 1.94, O 1.96, O 2.10, O 2.61", "next_site_eV": 1.54, "neighbours_there_Å": "O 1.88, O 1.89, O 1.92, O 1.96, O 2.02", "guest_moves_Å": 2.3, "film's_largest_move_Å": 2.8, "lesser_sites_passed": 3}, {"top_eV": 2.6, "neighbours_at_the_top_Å": "O 1.84, O 1.89, O 1.92, O 1.96, O 2.33, O 2.89", "next_site_eV": 1.42, "neighbours_there_Å": "O 1.88, O 1.89, O 1.92, O 1.96, O 2.02", "guest_moves_Å": 2.1, "film's_largest_move_Å": 1.3}, {"top_eV": 2.56, "neighbours_at_the_top_Å": "O 1.76, O 1.85, O 1.92, O 1.96", "next_site_eV": 1.91, "neighbours_there_Å": "O 1.70, O 1.97, O 2.02, O 2.08, O 2.10", "guest_moves_Å": 2.7, "film's_largest_move_Å": 3.4, "lesser_sites_passed": 1}], "film's_bonds_changed_at_the_end": {"broken": {"W–O": 8}, "made": {"W–O": 1}}, "lasting_change_in_the_film_eV": 0.12}}}, "doubts": ["Some of these results are doubtful; see the notes after them."], "notes_on_the_results": {"doubts": ["The highest top in cell 1 is the highest point of a pull or a band, as no saddle converged, so it's rough, and more often too high than too low.", "In cell 1 the guest leaves the film damaged, so a lower way probably exists, which may be a collective one.", "The search in cell 1 was still finding lower chains or sites near its end."]}, "run_times": ["further relaxations at one charge, in r²SCAN at the searches' cutoff, in our DFT code, 2 runs (109 atoms): 221 to 248 s each on one H100.", "a stretch of the search for hops, in r²SCAN at the searches' cutoff, in our DFT code, 7 runs (109 atoms): 367 to 2,133 s each on one H100.", "searches for saddles and their ends with a learned potential, and not DFT, 6 runs (109 atoms): 539 to 1,072 s each on one shared H100.", "bands that could complete a lower chain, in r²SCAN at the searches' cutoff, in our DFT code (109 atoms): 35 s on one H100.", "single points in r²SCAN, with the search for lower states, in our DFT code, 9 runs (108 to 109 atoms): 233 to 1,572 s each on 8 vCPUs (AMD EPYC 9755).", "single points in r²SCAN, then r²SCAN+rVV10, then PBEsol, with the search for lower states, in our DFT code, 6 runs (109 atoms): 185 to 334 s each on 8 vCPUs (AMD EPYC 9755).", "single points in HSE06, then DD-PBE0, with the search for lower states, in our DFT code, 6 runs (109 atoms): 23 to 40 s each on one H100.", "relaxations of the film with the guest taken out, in r²SCAN at the searches' cutoff, in our DFT code, 3 runs (108 atoms): 1,086 to 1,148 s each on 4 vCPUs (AMD EPYC 9755).", "single point with r²SCAN, then the RPA, in our DFT code, 3 runs (109 atoms): 91 s each on one H100."]}